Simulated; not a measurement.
{"formula": "Na2S", "space_group": "Fm-3m", "property": "point defect", "of": {"defect": "Ca on Na's site"}, "method": {"name": "r²SCAN supercell at one k-point, searched from several starting structures in PBEsol, corrected for its size, and set against HSE06's band edges", "program": "VASP 6.6.1, with our DFT code for the band edges and the permittivity, and pydefect 0.10.1 for the correction"}, "notes": ["Charges from +1 to −1 were calculated, in a supercell of 48 atoms whose images lie 11.3 Å apart. There, at one mean-value k-point, away from Γ, VASP relaxed ten defect structures with PBEsol, and then, with r²SCAN, the best at each charge that the defect held. A relaxation stops, often at its first step in the second functional, once it is predicted to gain under 4 meV more in the first or 8 meV in the second, and that gain is counted. One that runs out of steps may have up to 50 meV left. The size correction (after Kumagai and Oba) uses a static permittivity of 6.2.", "The remaining notes are on the crystal's structure and ground state.", "The gap in r²SCAN is typically 20 to 30% too narrow, by our tests."], "caution": "Some of these results are doubtful; see the notes after them.", "values": {"host_band_gap_eV": 3.53, "stable_charges": [1, 0], "transition_levels": [{"charges": "+1/0", "above_valence_band_eV": 3.42, "below_conduction_band_eV": 0.11, "kind": "shallow donor"}], "formation_energy_with_fermi_level_at_valence_band_top_eV": {"+1": -2.25, "0": 1.17}, "formation_energy_with_fermi_level_in_mid_gap_eV": -0.49, "growth_for_these_energies": {"favours_the_defect": "most", "chemical_potentials_from_elements_at_0_K_eV": {"Ca": -1.1, "Na": 0.0}, "in_equilibrium_with": ["elemental Na", "solid CaS from the Materials Project"]}}, "structure": {"cell": {"a": 6.509}, "sites": [["Na", "8c", 0.25, 0.25, 0.25], ["S", "4a", 0, 0, 0]], "relaxed_in": "r²SCAN", "starting_structure": "a measured one from the Crystallography Open Database"}, "ground_state": {"method": "r²SCAN", "program": "our DFT code", "energy_above_hull_meV_per_atom": 0, "magnetic_order": "none"}, "notes_on_the_results": {"notes": ["Aligned by the mean electrostatic potential, HSE06's valence-band top lies 0.42 eV below r²SCAN's, and its conduction-band bottom level with r²SCAN's, whose gap is 3.11 eV with the supercell's settings. Unless it is said below, a deep level stays put while those edges move, so its depth changes by that edge's shift.", "The level (+1/0) is shallow: no deeper state of its electron was found by a search that began in PBEsol, and a hydrogen-like model with a calculated band mass of 0.32 free-electron masses binds it by roughly 0.11 eV.", "At a charge of +1, it has 4 S at 2.75 Å and 6 Na at 3.38 Å, where Na had 4 S at 2.82 Å and 6 Na at 3.25 Å.", "At a charge of −1 the extra electrons spread widely from each of the search's usual starting structures that settled in PBEsol, whose conduction band lies too low. So four distorted starting structures were relaxed again at a k-point where that band lies 0.99 eV higher. None gave a settled structure with those electrons localised in the gap. A DX centre isn't ruled out.", "With the Fermi level less than 2.25 eV above the valence-band top its energy is below zero, so it would form until it had pushed the Fermi level back.", "Only the nearest neighbours are listed, so longer bonds may be left out. HSE06 often makes so wide a gap too narrow, by a few tenths of an eV or, in the widest, by over 2 eV, so levels may lie further from one edge or both than is given, and one just inside the true gap may be missed. The edges' error also passes into the formation energies of charged states, and of those with a shallow or localised carrier.", "The remaining notes are on the crystal's structure and ground state.", "Learned potentials relaxed some other structures of this formula and put them higher, and DFT didn't calculate them, so one may still be lower."], "on_the_method": {"known_error": "Twenty donors' levels were 0.15 eV from measured ones on average, but the seven deeper than 0.1 eV were 0.4 off and the worst 1.4; formation energies were 0.5 eV off for Schottky and Frenkel pairs, nearly all in halides, and a like calculation of neutral oxygen vacancies was 0.8 eV off."}}, "run_times": {"this_property": ["Our DFT code, r²SCAN single point (3 atoms, 5×5×5 k-mesh): 5 s on 4 vCPUs (AMD EPYC).", "Our DFT code, HSE06 single point with band energies (3 atoms, 4×4×4 k-mesh, bands at 1 k-point): 8 s on 16 vCPUs (AMD EPYC).", "Our DFT code, r²SCAN single point with band energies (3 atoms, 7×7×7 k-mesh, bands at 4 k-points): 5 s on 4 vCPUs (AMD EPYC).", "Our DFT code, r²SCAN DFPT Γ-point phonons, permittivity and Born charges with their ground state (3 atoms, 5×5×5 k-mesh, further k-points of its own for the field's response): 16 s on 4 vCPUs (Intel Xeon).", "pydefect, finite-size charge corrections, 9 runs: 3 to 4 s each on 4 vCPUs (Intel Xeon), summing to 28 s.", "Its runs, timed or not, include those on the perfect crystal, and any on an element, but not those behind its hull of competing phases."]}}